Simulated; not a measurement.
{"formula": "Ba3YIrO6", "space_group": "R-3c", "property": "Seebeck coefficient against doping and temperature", "of": {"carriers": "electrons"}, "method": {"name": "Boltzmann equation at a constant relaxation time, on r²SCAN's bands with spin–orbit coupling", "program": "The DFT code and BoltzTraP2 26.3.1", "known_error": "In our only tests with gaps over 1 eV in r²SCAN, on three oxides and TiCoSb, whose gaps reach 2.2 eV, it fell short of all 14 measured coefficients, typically by a third."}, "notes": ["BoltzTraP2 interpolated the bands from 169 k-points that symmetry leaves distinct, and misses further points near the edges by about 1 meV.", "Each mass is that of one parabolic band with as many electrons and the same conductivity or Seebeck coefficient.", "The values without an axis are for grains of all orientations side by side.", "While one sign of carrier conducts, the coefficient depends on how the relaxation time changes with energy, and not on its length. The second set of values has scattering in proportion to the density of states, which in doped crystals missed measurements by more, nearly always falling short, and sometimes had the wrong sign.", "The highest power factor is sought among the dopings of 10¹⁷ to 10²¹ per cm³ that give the coefficient the carriers' own sign, and leave the Fermi level within 0.5 eV of the gap.", "Doping only moves the Fermi level in the static crystal's bands, which is crude at 10²¹ per cm³. Phonon drag and polarons are left out, and whether the crystal can be so doped or so heated isn't calculated.", "The remaining notes are on the crystal's structure and ground state.", "In our tests on compounds of Rh, Ir, Pd, Pt or Au with oxygen or a halogen, the gap in r²SCAN was typically 30 to 50% narrower than HSE06's, which may itself be too wide.", "With spin–orbit coupling a gap in r²SCAN is usually too narrow, so it needn't be nearer the real one than the gap without."], "structure": {"cell": {"a": 10.286, "c": 11.64}, "sites": [["Ba", "18e", 0.3675, 0, 0.25], ["Y", "6a", 0, 0, 0.25], ["Ir", "6b", 0, 0, 0], ["O", "36f", 0.0184, 0.1684, 0.3857]], "relaxed_in": "r²SCAN", "starting_structure": "a guess, made by putting other elements into another crystal's structure, and relaxing or resizing it with learned potentials"}, "values": {"net_doping_per_cm3": [1e+18, 1e+19, 1e+20, 1e+21], "seebeck_coefficient_microvolt_per_K": {"300 K": [-626, -428, -233, -84], "600 K": [-717, -519, -323, -144], "900 K": [-761, -563, -365, -173]}, "seebeck_coefficient_with_scattering_by_density_of_states_microvolt_per_K": {"300 K": [-591, -393, -196, -29], "600 K": [-663, -465, -268, -93], "900 K": [-713, -515, -318, -133]}, "seebeck_coefficient_by_axis_microvolt_per_K": {"a": {"300 K": [-634, -436, -236, -54], "600 K": [-706, -508, -311, -134], "900 K": [-761, -563, -366, -181]}, "c": {"300 K": [-625, -427, -232, -89], "600 K": [-718, -520, -324, -146], "900 K": [-761, -563, -365, -172]}}, "conductivity_over_relaxation_time_1e18_per_ohm_m_s": {"300 K": [0.023, 0.23, 2.3, 19], "600 K": [0.019, 0.19, 1.9, 17], "900 K": [0.016, 0.16, 1.6, 15]}, "conductivity_over_relaxation_time_by_axis_1e18_per_ohm_m_s": {"a": {"300 K": [0.0045, 0.045, 0.45, 3.5], "600 K": [0.0036, 0.036, 0.36, 2.9], "900 K": [0.003, 0.03, 0.29, 2.6]}, "c": {"300 K": [0.06, 0.6, 5.9, 49], "600 K": [0.051, 0.51, 5.0, 45], "900 K": [0.043, 0.43, 4.3, 39]}}, "fermi_level_above_the_conduction_band_bottom_eV": {"300 K": [-0.13, -0.07, -0.01, 0.1], "600 K": [-0.32, -0.2, -0.08, 0.08], "900 K": [-0.53, -0.35, -0.16, 0.04]}, "conductivity_mass_in_electron_masses": {"300 K": [1.2, 1.2, 1.3, 1.5], "600 K": [1.5, 1.5, 1.5, 1.7], "900 K": [1.7, 1.7, 1.7, 1.9]}, "seebeck_mass_in_electron_masses": {"300 K": [2.8, 2.8, 2.7, 3.0], "600 K": [2.8, 2.8, 2.8, 2.9], "900 K": [2.7, 2.7, 2.6, 2.5]}, "highest_power_factor_over_relaxation_time_1e10_W_per_m_K2_s": {"300 K": 14, "600 K": 35, "900 K": 44}, "doping_at_that_power_factor_per_cm3": {"300 K": 3e+20, "600 K": 9e+20, "900 K": 9e+20}, "seebeck_coefficient_at_that_power_factor_microvolt_per_K": {"300 K": -145, "600 K": -155, "900 K": -179}, "gap_of_these_bands_eV": 2.19}, "ground_state": {"method": "r²SCAN", "program": "dft", "energy_above_hull_meV_per_atom": 0, "magnetic_order": "none"}, "notes_on_the_results": {"notes": ["The bands have a gap of 2.19 eV, against a gap of 2.42 eV without spin–orbit coupling.", "Within 0.3 eV of their bottom, the conduction bands have minima at Γ (one valley) and at the zone-boundary point k = (0.5, 0.5, 0) (one valley, 0.19 eV higher). Here k is in the reciprocal axes of the conventional cell. Valleys with a barrier of under 15 meV between them count as one."]}, "run_times": {"this_property": ["r²SCAN+SOC single point with band energies, 3 runs (22 atoms, 32 k-points): from 20 s (bands at 19 k-points) to 73 s (bands at 110 k-points) on 16 vCPUs (AMD EPYC), summing to 2.5 min.", "BoltzTraP2, band interpolation and Boltzmann transport (22 atoms, 14 bands, 169 irreducible k-points): 5 s on 4 vCPUs (AMD EPYC).", "BoltzTraP2, band interpolation and search for valleys (22 atoms, 14 bands, 169 irreducible k-points): 2 s on 4 vCPUs (AMD EPYC).", "Together these used 40 vCPU-minutes."]}}